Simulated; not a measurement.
{"formula": "KCaTiCl6", "space_group": "C2/c", "property": "electric field gradients and quadrupole couplings", "method": {"name": "r²SCAN+U+rVV10 (U = 1.4 eV on Ti)", "program": "dft", "known_error": "In our tests on 74 crystals, none a known magnet or with a U, 83 quadrupole couplings lay typically 10% from the measured ones, but small ones can be far off, and in four salts with nearly degenerate d orbitals Fe's Mössbauer splittings were mostly 1.6 to 3 times too large."}, "notes": ["The gradients are for atoms at rest. Vzz is the tensor's principal value of largest size. A coupling is the size of eQVzz/h, for the isotope's tabulated quadrupole moment Q (Stone, IAEA, INDC(NDS)-0833, 2021). A site's number counts its element's sites in the structure's order.", "The gradients are those of the magnetic state, whose order, uneven filling of the orbitals or slight distortion can give a site a gradient or an asymmetry that the structure's symmetry forbids. Where it makes a site's atoms differ, the largest is given. An NQR line leaves out the hyperfine field of that order, which would split it.", "The remaining notes are on the crystal's structure and ground state.", "The crystal's structure is within 0.1 Å of space group P-31c.", "In our tests on five chlorides and bromides, the gap in r²SCAN with a U was up to 1.5 eV too narrow.", "r²SCAN+U+rVV10 can choose the wrong magnetic order, or give one to a crystal that really has none.", "A U can give moments to a compound with one d electron that really has none, as it does the metal SrVO₃, and VO₂, whose ions really pair.", "With a U, an order of the d orbitals can distort a crystal far more than it really does."], "caution": "The crystal's structure or ground state is in some doubt; see the notes after the results.", "structure": {"cell": {"a": 6.793, "b": 11.656, "c": 12.925, "beta": 90.34}, "sites": [["K", "4a", 0, 0, 0], ["Ca", "4e", 0, 0.3326, 0.25], ["Ti", "4e", 0, 0.6679, 0.25], ["Cl", "8f", 0.1324, 0.4844, 0.8608], ["Cl", "8f", 0.1623, 0.193, 0.8614], ["Cl", "8f", 0.2064, 0.1754, 0.3604]], "relaxed_in": "r²SCAN+U+rVV10 (U = 1.4 eV on Ti)", "starting_structure": "a calculated one from the Alexandria database"}, "values": {"sites": {"K": {"Vzz_1e21_V_per_m2": -0.37, "asymmetry": 0.59, "isotope": "39K", "quadrupole_coupling_size_MHz": 0.532, "highest_NQR_line_MHz": 0.281}, "Ca": {"Vzz_1e21_V_per_m2": 1.02, "asymmetry": 0.23, "isotope": "43Ca", "quadrupole_coupling_size_MHz": 1.0, "highest_NQR_line_MHz": 0.214}, "Ti": {"Vzz_1e21_V_per_m2": 8.84, "asymmetry": 0.06, "isotope": "49Ti", "quadrupole_coupling_size_MHz": 52.8, "highest_NQR_line_MHz": 11.3}, "Cl1": {"Vzz_1e21_V_per_m2": 6.97, "asymmetry": 0.7, "Vzz_axis": "towards a neighbouring Ti", "isotope": "35Cl", "quadrupole_coupling_size_MHz": 13.8, "highest_NQR_line_MHz": 7.42}, "Cl2": {"Vzz_1e21_V_per_m2": 6.72, "asymmetry": 0.43, "Vzz_axis": "towards a neighbouring Ti", "isotope": "35Cl", "quadrupole_coupling_size_MHz": 13.3, "highest_NQR_line_MHz": 6.84}, "Cl3": {"Vzz_1e21_V_per_m2": 6.74, "asymmetry": 0.6, "Vzz_axis": "towards a neighbouring Ti", "isotope": "35Cl", "quadrupole_coupling_size_MHz": 13.3, "highest_NQR_line_MHz": 7.05}}}, "ground_state": {"method": "r²SCAN+U+rVV10", "program": "dft", "energy_above_hull_meV_per_atom": 14, "magnetic_order": "ferromagnetic", "kind_of_order_is_decided_in_this_method": false}, "notes_on_the_results": {"notes": ["By Löwdin's projections, Cl1's p orbital along the axis of Vzz holds 1.77 electrons, and the two across it 1.89 each on average; Cl2's p orbital along the axis of Vzz holds 1.77 electrons, and the two across it 1.89 each on average; Cl3's p orbital along the axis of Vzz holds 1.78 electrons, and the two across it 1.89 each on average. These counts move charge from anions to cations, so they compare only between sites with like neighbours, and to about 0.03 electron. In our tests an imbalance of under 0.2 electron followed the gradient poorly.", "The remaining notes are on the crystal's structure and ground state.", "The crystal's relaxation began in space group P-31c with 18 atoms in the primitive cell, and didn't keep that symmetry.", "The magnetic order is undecided, since the lowest states are too close to rank with confidence.", "The electrons with a U may settle in several states, and this is the lowest that a search found in this cell."]}, "run_times": {"this_property": ["r²SCAN+U+rVV10 single point with electric field gradients (18 atoms, 75 k-points, spin-polarised): 25 s on 16 vCPUs (AMD EPYC).", "r²SCAN+U+rVV10 single point (18 atoms, 75 k-points, spin-polarised): 25 s on 16 vCPUs (AMD EPYC).", "Together these used 13 vCPU-minutes."]}}